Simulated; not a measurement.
{"formula": "Pd3CuZn2", "space_group": "Cmmm", "property": "electric field gradients and quadrupole couplings", "method": {"name": "r²SCAN", "program": "dft", "known_error": "In our tests on 74 crystals, 83 quadrupole couplings of various elements lay typically 10% from the measured ones, and within 25% four times in five, though small ones can be far off."}, "caution": "Some of these results are doubtful; see the notes after them.", "values": {"sites": null}, "structure": {"cell": {"a": 4.28, "b": 12.834, "c": 5.957}, "sites": [["Pd", "4k", 0, 0, 0.2491], ["Pd", "8n", 0, 0.334, 0.25], ["Cu", "4i", 0, 0.1687, 0], ["Zn", "2b", 0.5, 0, 0], ["Zn", "2c", 0.5, 0, 0.5], ["Zn", "4j", 0, 0.167, 0.5]], "relaxed_in": "r²SCAN", "starting_structure": "a calculated one from the Alexandria database"}, "ground_state": {"method": "r²SCAN", "program": "dft", "energy_above_hull_meV_per_atom": 7, "magnetic_order": "none"}, "notes_on_the_results": {"notes": ["The gradients are for atoms at rest. Vzz is the tensor's principal value of largest size, in 10²¹ V/m², and η its asymmetry. C_Q is the size of eQVzz/h, for ⁶³Cu, which has spin 3/2 and Q = −220 mb (Stone, IAEA, INDC(NDS)-0833, 2021). A site's number counts its element's sites in the structure's order. None is given as a value, since a gradient at Cu didn't settle.", "The gradient at Cu didn't settle, since its Vzz of about +0.40 changes by 0.14 on a coarser mesh of k-points.", "Vzz at other sites: Pd1 −1.51, Pd2 +1.45, Zn1 +0.36, Zn2 −0.62, Zn3 +0.31.", "At another element's site that isn't called unsure, a coarser mesh of k-points may change the gradient by up to a quarter, or by 0.04 × 10²¹ V/m² where it is small."]}, "run_times": {"this_property": ["r²SCAN single point with electric field gradients (12 atoms, 1,152 k-points): 55 s on 16 vCPUs (Intel Xeon).", "r²SCAN single point with electric field gradients (12 atoms, 540 k-points): 70 s on 4 vCPUs (Intel Xeon).", "Together these used 19 vCPU-minutes."]}}